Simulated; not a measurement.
{"formula": "(SeCl3)(AsF6)", "space_group": "P2_1/c", "property": "orbital make-up of the electronic states", "method": {"name": "r²SCAN+rVV10, with Löwdin's projections of the states", "program": "our DFT code", "known_error": "In our tests on 61 crystals, our DFT code and VASP agreed within 0.05 eV on a centre and 1 point on a share nine times in ten, but another choice of orbitals often changes a share by 10 to 60% of itself, and typically moves a centre by 0.1 eV, or by 0.3 for an early metal's d and 0.7 for a metal's p."}, "notes": ["Our DFT code projects the states on free atoms' orbitals, made orthogonal by Löwdin's method, and our own script averages over energy, so counts and shares are approximate.", "A shell's centre is the mean energy of the middle 80% of its filled states, over all its element's atoms, and its marks are the means around their 10% and 90% points. Its count includes its share of the bonds, so a formally empty shell has one too.", "What a shell has below the lowest energy that is counted, as in the 2s bands of N, O and F, is left out, so its count can be short.", "Energies are from the valence-band top, and states are counted down to −12 eV, or −17 for As 4s. A shell may have gaps between its marks, so its centre is a mean and needn't be a level. Weight in a distant band can pull a mark far out, and the centre too.", "The shares of the highest filled and the lowest empty state are means over any states that are degenerate with them. Those within 0.3 eV can differ, since a flatter band nearby can outweigh that state.", "The rest of the states lies in shells that aren't named, such as most elements' outer s, or in no orbital, as between the atoms.", "These states are calculated without spin–orbit coupling, which would split Se 4p.", "The remaining notes are on the crystal's structure and ground state.", "In a crystal of molecules, the gap in r²SCAN+rVV10 was typically 35 to 45% narrower than by G₀W₀ in our tests."], "structure": {"cell": {"a": 7.451, "b": 9.165, "c": 11.844, "beta": 100.19}, "sites": [["As", "4e", 0.1906, 0.2459, 0.0734], ["Se", "4e", 0.1778, 0.6758, 0.6913], ["Cl", "4e", 0.2096, 0.61, 0.26], ["Cl", "4e", 0.2816, 0.5499, 0.8392], ["Cl", "4e", 0.406, 0.6715, 0.605], ["F", "4e", 0.0231, 0.6937, 0.9978], ["F", "4e", 0.0919, 0.0759, 0.0933], ["F", "4e", 0.1332, 0.1961, 0.7029], ["F", "4e", 0.236, 0.1837, 0.9428], ["F", "4e", 0.2844, 0.086, 0.5534], ["F", "4e", 0.3984, 0.1828, 0.1439]], "relaxed_in": "r²SCAN+rVV10", "starting_structure": "a measured one from the Crystallography Open Database"}, "values": {"filled_shells": {"As 4s": {"electrons_per_atom": 0.6, "centre_eV": -9.0, "lower_mark_eV": -9.1, "upper_mark_eV": -9.0}, "As 4p": {"electrons_per_atom": 0.9, "centre_eV": -5.24, "lower_mark_eV": -5.4, "upper_mark_eV": -4.0}, "Se 4p": {"electrons_per_atom": 2.4, "centre_eV": -4.08, "lower_mark_eV": -5.1, "upper_mark_eV": -1.6}, "Cl 3p": {"electrons_per_atom": 5.0, "centre_eV": -1.21, "lower_mark_eV": -4.5, "upper_mark_eV": -0.1}, "F 2p": {"electrons_per_atom": 5.6, "centre_eV": -2.4, "lower_mark_eV": -5.4, "upper_mark_eV": -0.9}}, "shares_within_0.3_eV_of_the_valence_band_top_percent": {"Cl 3p": 88, "F 2p": 7, "Se 4p": 2, "the rest": 3}, "shares_within_0.3_eV_of_the_conduction_band_bottom_percent": {"Cl 3p": 47, "Se 4p": 37, "F 2p": 2, "As 4s": 1, "the rest": 13}, "shares_of_the_highest_filled_state_percent": {"Cl 3p": 80, "F 2p": 7, "Se 4p": 6, "the rest": 7}, "shares_of_the_lowest_empty_state_percent": {"Cl 3p": 46, "Se 4p": 36, "F 2p": 2, "As 4s": 1, "As 4p": 1, "the rest": 14}}, "ground_state": {"method": "r²SCAN+rVV10", "program": "our DFT code", "energy_above_hull_meV_per_atom": 0, "magnetic_order": "none"}, "notes_on_the_results": {"notes": ["The remaining notes are on the crystal's structure and ground state.", "Its volume ends 6% smaller than in the measured structure from which it began. The calculation leaves out thermal and zero-point expansion."]}, "run_times": {"this_property": ["Our DFT code, r²SCAN+rVV10 single point with density of states (44 atoms, 36 k-points, 240-point k-mesh for the density of states): 77 s on 16 vCPUs (AMD EPYC)."]}}